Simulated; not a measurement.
{"formula": "Co2V2O7", "space_group": "P2_1/c", "property": "orbital make-up of the electronic states", "method": {"name": "r²SCAN+U (U = 2.3 eV on Co and 1 eV on V), with Löwdin's projections of the states", "program": "our DFT code", "known_error": "In our tests on eleven compounds of Cr to Ni, VASP's U, which acts on other orbitals than our DFT code's, gave the d states 1 to 9 points more of the valence edge, in one made the lowest empty state another band's, and moved the d states' centre up by up to 0.4 eV and the anion's p down by up to 0.6 in the five where those were compared, while another choice of orbitals often changes a share by 10 to 60% of itself."}, "notes": ["Our DFT code projects the states on free atoms' orbitals, made orthogonal by Löwdin's method, and our own script averages over energy, so counts and shares are approximate.", "A shell's centre is the mean energy of the middle 80% of its filled states, over all its element's atoms, and its marks are the means around their 10% and 90% points. Its count includes its share of the bonds, so a formally empty shell has one too.", "What a shell has below the lowest energy that is counted, as in the 2s bands of N, O and F, is left out, so its count can be short.", "Energies are from the valence-band top, and states are counted down to −12 eV. A shell may have gaps between its marks, so its centre is a mean and needn't be a level. Weight in a distant band can pull a mark far out, and the centre too.", "The U lowers the filled states of the shell that it acts on and raises the empty ones, so these figures depend on its size.", "The shares of the highest filled and the lowest empty state are means over any states that are degenerate with them. Those within 0.3 eV can differ, since a flatter band nearby can outweigh that state.", "The rest of the states lies in shells that aren't named, such as most elements' outer s, or in no orbital, as between the atoms. Most metals' empty p shells aren't projected on, so their neighbours' counts and shares take in part of that weight.", "The remaining notes are on the crystal's structure and ground state.", "In our tests on oxides, the gap in r²SCAN with a U missed measured ones by 0.5 eV on average, and was about as often too wide as too narrow.", "r²SCAN+U can choose the wrong magnetic order, or give one to a crystal that really has none."], "caution": "The crystal's structure or ground state is in some doubt; see the notes after the results.", "values": {"filled_shells": {"Co 3d": {"electrons_per_atom": 7.1, "centre_eV": -2.55, "lower_mark_eV": -5.3, "upper_mark_eV": -0.3}, "V 3d": {"electrons_per_atom": 2.9, "centre_eV": -3.92, "lower_mark_eV": -5.5, "upper_mark_eV": -1.5}, "O 2p": {"electrons_per_atom": 4.9, "centre_eV": -3.27, "lower_mark_eV": -5.3, "upper_mark_eV": -1.1}}, "shares_within_0.3_eV_of_the_valence_band_top_percent": {"Co 3d": 63, "O 2p": 32, "V 3d": 3, "the rest": 1}, "shares_within_0.3_eV_of_the_conduction_band_bottom_percent": {"V 3d": 67, "O 2p": 20, "Co 3d": 9, "the rest": 4}, "shares_of_the_highest_filled_state_percent": {"Co 3d": 59, "O 2p": 37, "V 3d": 3, "the rest": 1}, "shares_of_the_lowest_empty_state_percent": {"V 3d": 68, "O 2p": 17, "Co 3d": 11, "the rest": 4}}, "structure": {"cell": {"a": 6.61, "b": 8.365, "c": 9.477, "beta": 100.61}, "sites": [["Co", "4e", 0.1462, 0.1215, 0.4636], ["Co", "4e", 0.3058, 0.1118, 0.1798], ["V", "4e", 0.194, 0.0195, 0.8136], ["V", "4e", 0.3612, 0.7418, 0.031], ["O", "4e", 0.0281, 0.0798, 0.2471], ["O", "4e", 0.1484, 0.6224, 0.9943], ["O", "4e", 0.1727, 0.1305, 0.9596], ["O", "4e", 0.2521, 0.1418, 0.6834], ["O", "4e", 0.3235, 0.6258, 0.6515], ["O", "4e", 0.3922, 0.6305, 0.3769], ["O", "4e", 0.4291, 0.1287, 0.3972]], "relaxed_in": "r²SCAN+U (U = 2.3 eV on Co and 1 eV on V)", "starting_structure": "a measured one from the Crystallography Open Database"}, "ground_state": {"method": "r²SCAN+U", "program": "our DFT code", "energy_above_hull_meV_per_atom": 0, "magnetic_order": "antiferromagnetic"}, "notes_on_the_results": {"notes": ["The remaining notes are on the crystal's structure and ground state.", "The electrons with a U may settle in several states, and this is the lowest that a search found in this cell."]}, "run_times": {"this_property": ["Our DFT code, r²SCAN+U single point with density of states (44 atoms, 36 k-points, 378-point k-mesh for the density of states, spin-polarised): 8.2 min on 16 vCPUs (AMD EPYC)."]}}